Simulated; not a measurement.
{"formula": "MgGaMoO4", "space_group": "Imma", "property": "magnetic ordering temperature, exchange couplings and magnons", "method": {"name": "r²SCAN linear response, with a classical Monte Carlo", "program": "The DFT code and UppASD 6.0.2", "known_error": "On insulators it came within a fifth of the measured ordering temperature for 10 of 16 in our first test, but within a quarter for only 3 of 11 in a second, where it gave 0.5 to 5 times the measured one."}, "notes": ["These values belong to the calculated collinear order, which may well not be the real one, and another order would have others.", "The spins are turned slightly, with all the electrons free to relax, and the energy is mapped on E = −Σ J e·e over pairs of unit vectors, so a positive J favours parallel spins.", "The response is on a k-mesh of 64 points, with 292 empty bands and a smearing of 0.05 eV.", "The response leaves out the U with which the crystal was relaxed.", "The model leaves out anisotropy, which can hold a collinear order against a small gain.", "The Curie–Weiss temperature is much rougher than an ordering temperature, and can have the wrong sign where couplings compete.", "A coupling's neighbours are the number of such pairs that an atom of its first site has, on average.", "With the same couplings, quantum spins S would have mean-field and Curie–Weiss temperatures (S + 1)/S times as large as these classical ones.", "The remaining notes are on the crystal's structure and ground state.", "The gap in r²SCAN+U may be too narrow, but a U on Mo or W can also open a gap in a crystal that is really a metal.", "r²SCAN+U can choose the wrong magnetic order, or give one to a crystal that really has none."], "caution": "Some of these results are doubtful; see the notes after them.", "values": {"neel_temperature_K": null, "mean_field_temperature_K": null, "curie_weiss_temperature_K": -831, "model_keeps_the_order": false, "magnon_bandwidth_meV": null, "mean_spins_with_what_they_induce_μB": {"Mo": 2.59}, "chief_couplings": [{"pair": "Mo–Mo", "distance_Å": 2.95, "neighbours": 2, "spins": "opposed", "J_meV": -111.0}, {"pair": "Mo–Mo", "distance_Å": 5.9, "neighbours": 2, "spins": "parallel", "J_meV": 13.4}, {"pair": "Mo–Mo", "distance_Å": 6.03, "neighbours": 4, "spins": "half opposed", "J_meV": -2.4}, {"pair": "Mo–Mo", "distance_Å": 6.03, "neighbours": 4, "spins": "half opposed", "J_meV": -0.5}]}, "structure": {"cell": {"a": 5.904, "b": 6.056, "c": 8.593}, "sites": [["Mg", "4a", 0, 0, 0], ["Ga", "4e", 0, 0.25, 0.62], ["Mo", "4c", 0.25, 0.25, 0.25], ["O", "8h", 0, 0.004, 0.7541], ["O", "8i", 0.2413, 0.25, 0.0038]], "relaxed_in": "r²SCAN+U (U = 2.7 eV on Mo)", "starting_structure": "a calculated one from the Alexandria database"}, "ground_state": {"method": "r²SCAN+U", "program": "dft", "energy_above_hull_meV_per_atom": 0, "magnetic_order": "antiferromagnetic"}, "notes_on_the_results": {"notes": ["In this calculation it is an insulator.", "All of one atom's couplings add up to: Mo +257 meV. In such a sum each counts as positive where it favours this order. The model fades them out between 7 and 14 Å, and each sum is of the faded ones, though the chief couplings are given whole. In the model, parallel spins lie 236 meV per spin above this order, with the structure held.", "Cooled in UppASD, the model ends in a spiral or canted state, 1.3 meV per spin below this order. That gain is 1.0% of the cooled state's energy. In that state the Mo–Mo pairs at 5.26 Å that are opposed in this order have a mean cosine of +0.71, and the Mo–Mo pairs at 6.03 Å that are parallel in this order have a mean cosine of −0.71.", "In a classical Monte Carlo (UppASD) the cooled state orders at 189 K, against 1000 K in mean field. Since that state isn't the collinear order that was calculated, neither of its temperatures is given as a value. Its couplings of over a twentieth of the strongest join the spins only into chains. The Monte Carlo's figure then rests on what little holds the order together, and on the shape of the sample that was simulated, so it isn't given as a value. Whether and where the real crystal orders would also depend on quantum fluctuations and on the anisotropy, which is left out.", "The remaining notes are on the crystal's structure and ground state.", "A U works against bonds between atoms of Mo or W, and favours moments in their place. In this crystal, atoms of Mo or W have moments, and their polyhedra share edges or faces. Not all such neighbours really bond. But if these do, their moments, their couplings and the gap may be false, and a form with shorter bonds may be more stable. An oxide may also seem much more stable than it is: of 36 with such moments, the U lowered the energy above the hull in 28, and by over 100 meV per atom in 11."]}, "run_times": {"this_property": ["r²SCAN single point (28 atoms, 64 k-points, spin-polarised, light settings): 9 s on 16 vCPUs (AMD EPYC).", "r²SCAN single point with exchange couplings (28 atoms, 64 k-points, spin-polarised): 6.6 min on 16 vCPUs (AMD EPYC).", "UppASD, classical Heisenberg Monte Carlo temperature scan with the model's ground state (4 spins and 308 couplings per cell, supercells of some thousands of spins): 26 s on 16 vCPUs (Intel Xeon).", "Together these used 1.9 vCPU-hours."]}}